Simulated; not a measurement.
{"material": "amorphous Si₅₉Al₃₂Zr₉ oxynitride with 32% N", "family": "silicate glasses and oxynitrides", "design": {"base": "Si", "second": "Al", "second_percent": 32, "third": "Zr", "third_percent": 9, "fourth": null, "fourth_percent": 0, "nitrogen": 32}, "nominal_atomic_percent": {"Al": 12.37, "N": 19.63, "O": 41.71, "Si": 22.81, "Zr": 3.48}, "method": "One cell of this glass, which learned potentials quenched from the melt and DFT then relaxed. One cell's values scatter about the glass's. Springs kept the hot anions from pairing. So fast a quench leaves more disorder than a real glass has, and the composition may really crystallise or unmix. VASP then calculated the cells in r²SCAN+rVV10 at one k-point, without spin. A cell counts as relaxed if no force is over 0.15 eV/Å. A learned potential proposes how the ions follow a strain or a field, and directions in which it slides are pinned. That can leave one cell's modulus a fifth too high. The moduli are Voigt's averages, an upper bound. Neighbours are counted within 1.32 times the cation's usual distance to its three nearest anions, and their means are over the cations. The mean bond length averages each kind of bond's median. The formation energy is from the elements' crystals and molecules, whose runs had their own cutoff and k-meshes, with no correction. The electrons' responses are plain r²SCAN's. The spectrum is of independent electrons on a finer mesh, with the empty bands raised by HSE06's shift. Tauc's line is fitted where α is 30,000 to 200,000 per cm, and no gap is given where it ends well below the cells' lowest transitions. The index is at 633 nm, from ε∞ in a finite field, with that spectrum's dispersion.", "check_against_measurements": {"summary": "Against measurements on dense films and bulk glasses of oxides and oxynitrides, this method's mean error, and its root-mean-square error in a change, were: density 1% low and 5% (45 cases); Young's modulus 18% low and 21% (29 cases); index 1% high and 3% (34 cases); dielectric constant κ 3% low and 37% (76 cases); Tauc gap 13% low and 23% (31 cases, and 1 with no value). Over amorphous materials of all sorts, they were 1% high and 2% for 50 bond lengths, and 1% high and 13% for 53 coordination numbers. No formation energy or thermal conductivity was compared.", "properties": {"density": {"bar": "met", "least_change_taken_as_resolved": "12%"}, "Young's modulus": {"bar": "missed, with an error in a change of 21% (23% among films), against a bar of 11% and 64% for predicting no change", "least_change_taken_as_resolved": "26%"}, "refractive index": {"bar": "missed, with an error in a change of 4.1% among films, against a bar of 3.5% and 19% for predicting no change", "least_change_taken_as_resolved": "7%"}, "dielectric constant κ": {"bar": "missed, with an error in a change of 37% (45% among films), against a bar of 15% and 90% for predicting no change", "least_change_taken_as_resolved": "45%"}, "Tauc gap": {"bar": "missed, with an error in a change of 23%, against a bar of 9% and 39% for predicting no change", "least_change_taken_as_resolved": "26%"}, "mean bond length": {"bar": "missed, with an error in a change of 2.7% among films, against a bar of 2% and 22% for predicting no change", "least_change_taken_as_resolved": "4%"}, "mean coordination number": {"bar": "missed, with an error in a change of 13% (15% among films), against a bar of 10% and 69% for predicting no change", "least_change_taken_as_resolved": "17%"}}}, "atoms_in_the_cell": {"Al": 12, "N": 20, "O": 42, "Si": 23, "Zr": 4}, "density_g_per_cm3": 3.205, "youngs_modulus_gpa": 161.192, "mean_coordination": 4.359, "mean_bond_length_angstrom": 1.79, "formation_energy_ev_per_atom": -2.446, "bulk_modulus_gpa": 122.576, "shear_modulus_gpa": 62.925, "failures": [], "structure_from_the_learned_potential": {"cubic_cell_side_angstrom": 10.594, "positions_angstrom": {"Al": [[0.656, 3.973, 9.889], [3.633, 1.487, 6.531], [6.294, 3.299, 1.177], [0.444, 4.247, 7.153], [2.619, 0.671, 1.943], [9.676, 6.473, 8.139], [8.071, 7.236, 4.068], [9.057, 3.655, 1.712], [8.771, 1.8, 7.172], [7.753, 4.268, 7.614], [5.491, 0.347, 0.791], [9.91, 2.221, 4.739]], "N": [[7.577, 2.417, 8.558], [5.189, 6.775, 8.615], [1.431, 2.777, 8.408], [1.601, 4.099, 0.898], [6.73, 6.288, 4.785], [4.897, 8.731, 4.822], [7.862, 6.008, 8.1], [1.38, 0.116, 9.489], [9.701, 8.311, 8.373], [4.448, 5.991, 5.717], [4.364, 2.239, 8.029], [9.809, 9.116, 0.393], [8.952, 6.708, 0.092], [0.818, 0.51, 1.552], [7.494, 4.584, 1.64], [10.144, 0.658, 7.53], [2.102, 0.508, 6.686], [0.128, 9.023, 6.009], [0.39, 0.758, 4.353], [1.406, 6.687, 1.883]], "O": [[9.88, 7.298, 4.115], [6.54, 9.825, 1.621], [2.691, 7.027, 7.672], [2.179, 4.715, 6.342], [3.035, 2.316, 2.43], [7.758, 2.217, 0.854], [2.202, 9.365, 4.45], [5.045, 0.907, 5.685], [0.302, 5.239, 8.707], [1.933, 4.532, 3.576], [10.107, 4.997, 2.324], [8.979, 10.484, 2.596], [3.336, 4.591, 9.113], [3.683, 10.593, 0.595], [1.832, 6.956, 5.209], [3.611, 8.116, 2.452], [7.278, 8.429, 9.316], [6.15, 6.589, 0.587], [8.071, 7.176, 2.342], [6.357, 8.08, 6.746], [5.475, 1.843, 1.805], [9.492, 0.918, 10.072], [3.174, 2.621, 5.127], [8.414, 1.932, 5.493], [0.503, 3.346, 5.443], [5.482, 3.758, 4.135], [3.239, 2.377, 10.438], [8.088, 10.076, 6.827], [6.634, 0.613, 3.84], [6.43, 4.092, 6.512], [3.628, 9.099, 8.982], [3.811, 0.054, 3.151], [3.408, 6.912, 10.47], [5.888, 0.761, 9.768], [1.98, 8.809, 0.48], [5.807, 3.475, 9.979], [7.586, 8.981, 4.131], [10.33, 6.196, 6.468], [9.717, 2.39, 2.902], [9.637, 3.43, 10.478], [9.382, 3.585, 7.304], [4.4, 4.299, 1.336]], "Si": [[2.664, 7.557, 1.251], [0.262, 7.393, 5.46], [7.437, 10.124, 2.901], [1.12, 1.027, 8.018], [10.324, 0.788, 2.805], [2.709, 9.865, 10.06], [3.086, 3.346, 1.148], [1.13, 5.056, 2.211], [0.078, 10.556, 0.076], [9.649, 9.604, 7.25], [5.522, 7.313, 5.461], [3.654, 9.113, 3.767], [7.604, 6.164, 1.1], [2.864, 6.24, 6.253], [5.84, 2.136, 8.958], [8.56, 2.209, 10.054], [5.824, 4.888, 5.259], [6.752, 7.291, 8.234], [2.02, 3.741, 4.963], [3.72, 7.484, 8.846], [3.121, 3.014, 8.917], [1.209, 10.266, 5.406], [8.845, 8.257, 9.853]], "Zr": [[4.963, 5.375, 10.154], [6.493, 10.054, 5.626], [10.054, 7.516, 1.709], [4.885, 1.912, 3.781]]}}, "structure_relaxed_by_dft": {"cubic_cell_side_angstrom": 10.582, "positions_angstrom": {"Al": [[0.661, 3.963, 9.874], [3.624, 1.486, 6.513], [6.267, 3.294, 1.184], [0.426, 4.271, 7.136], [2.626, 0.676, 1.948], [9.665, 6.459, 8.155], [8.075, 7.219, 4.076], [9.024, 3.649, 1.695], [8.744, 1.766, 7.153], [7.743, 4.248, 7.607], [5.493, 0.326, 0.791], [9.883, 2.237, 4.717]], "N": [[7.564, 2.392, 8.541], [5.175, 6.771, 8.588], [1.436, 2.779, 8.4], [1.607, 4.099, 0.892], [6.731, 6.273, 4.794], [4.883, 8.721, 4.831], [7.848, 5.988, 8.12], [1.387, 0.119, 9.482], [9.673, 8.301, 8.36], [4.439, 5.976, 5.708], [4.36, 2.23, 8.016], [9.791, 9.121, 0.386], [8.941, 6.722, 0.1], [0.83, 0.506, 1.557], [7.461, 4.589, 1.627], [10.139, 0.657, 7.524], [2.099, 0.503, 6.675], [0.128, 9.015, 6.006], [0.383, 0.773, 4.355], [1.396, 6.678, 1.883]], "O": [[9.88, 7.279, 4.12], [6.542, 9.792, 1.618], [2.67, 7.014, 7.67], [2.168, 4.706, 6.338], [3.043, 2.32, 2.432], [7.752, 2.223, 0.852], [2.179, 9.355, 4.423], [5.037, 0.906, 5.671], [0.307, 5.24, 8.708], [1.927, 4.527, 3.568], [10.082, 4.986, 2.311], [8.977, 10.459, 2.597], [3.361, 4.602, 9.093], [3.687, 10.572, 0.604], [1.84, 6.953, 5.204], [3.607, 8.101, 2.451], [7.259, 8.439, 9.304], [6.143, 6.631, 0.584], [8.076, 7.161, 2.352], [6.365, 8.074, 6.736], [5.471, 1.824, 1.794], [9.495, 0.927, 10.065], [3.166, 2.618, 5.12], [8.389, 1.962, 5.478], [0.484, 3.356, 5.431], [5.488, 3.751, 4.117], [3.248, 2.381, 10.424], [8.077, 10.107, 6.829], [6.63, 0.604, 3.833], [6.409, 4.078, 6.518], [3.625, 9.091, 8.968], [3.815, 0.053, 3.152], [3.411, 6.896, 10.459], [5.878, 0.741, 9.753], [1.972, 8.788, 0.473], [5.81, 3.456, 9.964], [7.581, 8.962, 4.135], [10.326, 6.18, 6.473], [9.697, 2.388, 2.882], [9.623, 3.438, 10.455], [9.372, 3.574, 7.317], [4.42, 4.295, 1.331]], "Si": [[2.663, 7.537, 1.247], [0.272, 7.385, 5.462], [7.436, 10.097, 2.903], [1.125, 1.028, 8.011], [10.318, 0.786, 2.803], [2.711, 9.853, 10.053], [3.095, 3.352, 1.147], [1.115, 5.047, 2.206], [0.087, 10.547, 0.08], [9.638, 9.598, 7.246], [5.516, 7.298, 5.458], [3.645, 9.1, 3.766], [7.59, 6.172, 1.103], [2.86, 6.226, 6.253], [5.831, 2.12, 8.943], [8.547, 2.209, 10.035], [5.816, 4.878, 5.255], [6.742, 7.285, 8.23], [2.006, 3.735, 4.956], [3.708, 7.473, 8.838], [3.129, 3.025, 8.901], [1.202, 10.263, 5.399], [8.822, 8.267, 9.848]], "Zr": [[5.009, 5.37, 10.134], [6.474, 10.044, 5.629], [10.05, 7.527, 1.704], [4.882, 1.905, 3.772]]}}, "run_times": ["melt and quench on the learned potential PET-MAD-S 1.6 (with VASP's single points, to correct its pressure), 6 runs (98 to 101 atoms): 5,999 to 6,560 s each on 4 vCPUs (AMD EPYC).", "r²SCAN+rVV10 relaxation in VASP, 6 runs (98 to 101 atoms): 351 to 848 s each on 16 vCPUs (AMD EPYC).", "r²SCAN response to a field in VASP, 4 runs (98 to 101 atoms): 1,294 to 1,784 s each on 16 vCPUs (AMD EPYC).", "r²SCAN+rVV10 force constants in VASP, 4 runs (98 to 101 atoms): 398 to 785 s each on 16 vCPUs (AMD EPYC, Intel Xeon).", "r²SCAN+rVV10 elastic constants in VASP, 6 runs (98 to 101 atoms): 833 to 1,848 s each on 16 vCPUs (AMD EPYC).", "HSE06 levels in VASP, 4 runs (98 to 101 atoms): 140 to 251 s each on 16 vCPUs (AMD EPYC).", "r²SCAN optical spectrum in VASP, 4 runs (98 to 101 atoms): 554 to 1,390 s each on 16 vCPUs (AMD EPYC)."]}